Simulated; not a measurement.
{"material": "GaN with Sc on 25% of the cation sites, as a (0001) film at +2% biaxial strain", "series": ["GaN with n Sc on cation sites, in a cell of 48 formula units, as a film at +2% strain: the number n changes", "GaN with 12 Sc on cation sites, in a cell of 48 formula units, as a film: the strain changes"], "method": "Plane-wave PAW DFT in our DFT code, with static nuclei, in a neutral periodic cell of 48 formula units, Ga36Sc12N48. Structures were searched with the learned potential PET-MAD, which also proposed the steps, and relaxed on r²SCAN+rVV10's forces at the k-point (¼, ¼, ¼). Values in r²SCAN, PBEsol and LDA are each relaxed again in that functional, on its own lattice, and HSE06's are single points on the r²SCAN+rVV10 structures. Energies, gaps and charges are taken on four k-points that include Γ, after a search for lower electronic states, which also tries spin in the main method, and in the others if the gap is narrow. A gap is between the last filled and the first empty level there, a defect's included. The smooth cutoff is centred at 570 eV, or 510 eV in HSE06. The film is a bulk cell with no surfaces, whose plane is held at this strain from the same composition's stress-free wurtzite phase (positive is tensile). Its height is free. The cations are in one fixed quasi-random arrangement. Coordinations are Hoppe's effective ones, with their weighted bond lengths. The layered structure is the wurtzite's own cell, relaxed with each column's mean buckling held at zero, so it needn't be a minimum. Two cells' levels are lined up by the mean electrostatic potential at their N atoms. There is no vibrational, surface or interface energy.", "known_errors": ["The checks against measurements give mean differences, for r²SCAN+rVV10 unless another method is named. Our marks were set beforehand. A value's is in brackets, and changes between compositions or stresses have to be within 50% of their size, with 80% going the right way.", "The lattice constant a, against AlScN and GaScN films: 0.8% off on 13 values (mark 1%); the changes are 31% off; 9 of 9 go the right way. This met our marks.", "The ratio c/a, against AlScN, AlBN, GaScN and ZnMgO films: 0.9% off on 20 values (mark 1.5%); the changes are 33% off; 12 of 12 go the right way. This met our marks.", "The HSE06 gap, against AlScN, AlBN, AlYN and ZnMgO films: 12% off on 13 values (mark 10%); the changes are 39% off; 7 of 8 go the right way. This missed our marks.", "The dopant's share past which rock salt is lower than wurtzite, against where it first appears in films: 33% off on 4 values (mark 25%). This missed our marks. It's 49% against 35 to 40% in AlScN, 37% against 58% in ZnMgO, and 19% against 30% in AlCrN.", "Other dopants weren't checked, nor the effects of vacancies or strain.", "VASP's r²SCAN+rVV10 differs by 1% on 7 energies (of 339 meV per formula unit on average).", "In undoped crystals, on 33 energies (of 350 meV per formula unit on average), the differences from the RPA are 3% for r²SCAN+rVV10, 5% for r²SCAN, 9% for PBEsol, 6% for LDA and 4% for HSE06.", "A doped cell's stress-free phases are searched twice, the second time harder. So a lower form may remain.", "Another quasi-random arrangement of the dopants changed 36 energies between phases by 5% on average, and 27 meV per formula unit at most."], "energy_over_the_wurtzite_phase_meV_per_formula_unit": {"layered hexagonal (held flat)": {"r²SCAN+rVV10": 282.1, "r²SCAN": 288.4, "PBEsol": 262.9, "LDA": 270.0, "HSE06": 293.0, "methods_agree_on_the_sign": "yes"}}, "lowest_of_these": {"r²SCAN+rVV10": "wurtzite", "r²SCAN": "wurtzite", "PBEsol": "wurtzite", "LDA": "wurtzite", "HSE06": "wurtzite"}, "changes": {"from": "GaN with Sc on 25% of the cation sites, as a (0001) film at 0% biaxial strain", "the layered hexagonal (held flat) phase's energy over the wurtzite phase's, in meV per formula unit": {"r²SCAN+rVV10": -103.0, "r²SCAN": -97.3, "PBEsol": -100.0, "LDA": -106.6, "HSE06": -99.2, "methods_agree_on_the_sign": "yes"}, "the wurtzite phase's gap, in eV": {"r²SCAN+rVV10": -0.32, "r²SCAN": -0.31, "PBEsol": -0.3, "LDA": -0.31, "HSE06": -0.33, "methods_agree_on_the_sign": "yes"}, "the wurtzite phase's last filled and first empty levels, in eV": {"HSE06": [0.19, -0.13]}}, "phases": {"wurtzite": {"search": "PET-MAD relaxed 17 starts, of which 17 kept this phase, and r²SCAN+rVV10 refined 1.", "r²SCAN+rVV10": {"a_A": 3.332, "c_A": 5.096, "c_over_a": 1.529, "mean_u": 0.3919, "least_and_most_buckling_of_a_column_A": [0.4, 0.6], "volume_per_cation_site_A3": 24.5, "by_element": {"Ga": {"coordination": 4.0, "bond_A": 1.971, "bader_charge_e": 1.64}, "Sc": {"coordination": 4.0, "bond_A": 2.095, "bader_charge_e": 1.91}, "N": {"coordination": 3.9, "bond_A": 1.995, "bader_charge_e": -1.71}}, "mean_stress_in_the_plane_GPa": 6.3}, "r²SCAN": {"a_A": 3.339, "c_A": 5.114}, "PBEsol": {"a_A": 3.334, "c_A": 5.1}, "LDA": {"a_A": 3.304, "c_A": 5.049}, "gap_eV": {"r²SCAN+rVV10": 2.51, "r²SCAN": 2.52, "PBEsol": 2.08, "LDA": 2.28, "HSE06": 3.33}}, "layered hexagonal (held flat)": {"r²SCAN+rVV10": {"a_A": 3.332, "c_A": 4.728, "c_over_a": 1.419, "mean_u": 0.5, "least_and_most_buckling_of_a_column_A": [0.0, 0.0], "volume_per_cation_site_A3": 22.73, "by_element": {"Ga": {"coordination": 3.3, "bond_A": 1.91, "bader_charge_e": 1.69}, "Sc": {"coordination": 4.3, "bond_A": 2.081, "bader_charge_e": 1.89}, "N": {"coordination": 3.4, "bond_A": 1.946, "bader_charge_e": -1.74}}, "mean_stress_in_the_plane_GPa": -10.1}, "r²SCAN": {"a_A": 3.339, "c_A": 4.761}, "PBEsol": {"a_A": 3.334, "c_A": 4.727}, "LDA": {"a_A": 3.304, "c_A": 4.676}, "gap_eV": {"r²SCAN+rVV10": 2.21, "r²SCAN": 2.18, "PBEsol": 1.76, "LDA": 1.99, "HSE06": 2.99}, "last_filled_and_first_empty_levels'_shifts_from_the_wurtzite_phase_eV": {"HSE06": [0.64, 0.3]}}}, "r²SCAN+rVV10_structure_of_the_wurtzite_phase": {"cell_A": [[9.997, 0.0, 0.0], [0.0, 11.543, 0.0], [0.0, 0.0, 10.193]], "fractional_positions": {"Ga": "0.9987 0.0036 0.0012; 0.1629 0.2513 0.0010; 0.9992 0.1637 0.2523; 0.1621 0.4130 0.2499; 0.9944 0.0006 0.5028; 0.1550 0.2529 0.5027; 0.9951 0.1692 0.7525; 0.1600 0.4171 0.7524; 0.0001 0.4994 0.0010; 0.0027 0.6700 0.2534; 0.1571 0.9173 0.2548; 0.9950 0.4983 0.5028; 0.1577 0.7521 0.5066; 0.9918 0.6645 0.7496; 0.1604 0.9202 0.7493; 0.3309 0.1726 0.2602; 0.5032 0.4095 0.2573; 0.5087 0.2480 0.5038; 0.3339 0.4974 0.0064; 0.5010 0.7485 0.9987; 0.5071 0.9199 0.2547; 0.5096 0.7508 0.5035; 0.5022 0.9137 0.7485; 0.8358 0.2481 0.0024; 0.6685 0.1614 0.2548; 0.6730 0.9978 0.5055; 0.8338 0.2498 0.5028; 0.6750 0.1656 0.7508; 0.8370 0.4173 0.7549; 0.6652 0.5013 0.9997; 0.8378 0.7490 0.0025; 0.8368 0.9187 0.2530; 0.6764 0.5015 0.5040; 0.8340 0.7503 0.5014; 0.6758 0.6705 0.7543; 0.8395 0.9150 0.7509", "Sc": "0.1576 0.7509 0.9893; 0.3297 0.0016 0.0055; 0.5011 0.2536 0.9971; 0.3328 0.9954 0.4828; 0.3280 0.1652 0.7360; 0.5047 0.4195 0.7387; 0.3310 0.6722 0.2449; 0.3283 0.4964 0.4857; 0.3335 0.6669 0.7407; 0.6721 0.9957 0.9915; 0.8351 0.4135 0.2427; 0.6686 0.6693 0.2423", "N": "0.9993 0.0024 0.1934; 0.1635 0.2481 0.1948; 0.9965 0.1642 0.4439; 0.1494 0.4116 0.4400; 0.9976 0.0048 0.6937; 0.1502 0.2560 0.6928; 0.9985 0.1686 0.9444; 0.1657 0.4173 0.9462; 0.0095 0.5073 0.1915; 0.1579 0.7580 0.1935; 0.9981 0.6641 0.4462; 0.1497 0.9121 0.4455; 0.9980 0.5007 0.6950; 0.1525 0.7544 0.7018; 0.9869 0.6574 0.9394; 0.1573 0.9252 0.9404; 0.3315 0.0029 0.2189; 0.5009 0.2450 0.2043; 0.3308 0.1793 0.4562; 0.5146 0.4127 0.4531; 0.3326 0.9873 0.6908; 0.5121 0.2431 0.6968; 0.3246 0.1721 0.9414; 0.4997 0.4269 0.9429; 0.3342 0.4887 0.2062; 0.4998 0.7625 0.1901; 0.3322 0.6785 0.4553; 0.5163 0.9122 0.4456; 0.3214 0.4938 0.6879; 0.5149 0.7511 0.6946; 0.3376 0.6611 0.9523; 0.4968 0.9085 0.9396; 0.6698 0.9994 0.1969; 0.8335 0.2380 0.1938; 0.6705 0.1627 0.4476; 0.8339 0.4146 0.4469; 0.6717 0.9986 0.7001; 0.8338 0.2524 0.6946; 0.6768 0.1700 0.9412; 0.8337 0.4150 0.9506; 0.6569 0.4945 0.1910; 0.8450 0.7565 0.1937; 0.6707 0.6649 0.4463; 0.8342 0.9156 0.4453; 0.6826 0.5084 0.6963; 0.8353 0.7528 0.6926; 0.6702 0.6681 0.9500; 0.8470 0.9095 0.9414"}}, "run_times": ["one phase's search with PET-MAD, and its r²SCAN+rVV10 relaxations in our DFT code, 2 runs (96 atoms): 131 to 198 s each on 4 vCPUs (AMD EPYC).", "one phase's r²SCAN+rVV10 relaxations in our DFT code as a clamped film, with starts and steps from PET-MAD (96 atoms): 181 s on 8 vCPUs (AMD EPYC).", "one route's r²SCAN+rVV10 relaxations and elastic bands in our DFT code, with starts and steps from PET-MAD (96 atoms): 602 s on 8 vCPUs (AMD EPYC).", "r²SCAN+rVV10 single points in our DFT code, with a search for lower electronic states and Bader charges (96 atoms): 537 s on 8 vCPUs (AMD EPYC).", "the phases, bands and saddle relaxed again in r²SCAN, in our DFT code, with steps from PET-MAD (96 atoms): 977 s on 8 vCPUs (Intel Xeon).", "r²SCAN single points in our DFT code, with a search for lower electronic states (96 atoms): 330 s on 8 vCPUs (AMD EPYC).", "the phases, bands and saddle relaxed again in PBEsol, in our DFT code, with steps from PET-MAD (96 atoms): 377 s on 8 vCPUs (AMD EPYC).", "PBEsol single points in our DFT code, with a search for lower electronic states (96 atoms): 71 s on 8 vCPUs (AMD EPYC).", "the phases, bands and saddle relaxed again in LDA, in our DFT code, with steps from PET-MAD (96 atoms): 423 s on 8 vCPUs (AMD EPYC).", "LDA single points in our DFT code, with a search for lower electronic states (96 atoms): 64 s on 8 vCPUs (AMD EPYC).", "HSE06 single points in our DFT code, with a search for lower electronic states (96 atoms): 824 s on 16 vCPUs (AMD EPYC)."]}